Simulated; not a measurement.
{"material": "amorphous SiO₂/largely crystalline HfO₂ with an oxide layer of 50% Ca and 50% V", "family": "dipole layers between amorphous silica and largely crystalline hafnia", "design": {"dopant": "V", "codopant": "Ca", "share": 50}, "added_cations_1e14_per_cm2": {"Ca": 3.63, "V": 3.63}, "method": "Learned potentials made this structure. NEP89 quenched the two films, and PET-MAD relaxed them, and then, with every mass set to 25 u, melted the middle of the stack at 5000 K, held it at 3200 K for 4.5 ps, cooled it to 1400 K in 9 ps and then to 100 K, and relaxed it. r²SCAN at 500 eV (PAW, Γ point, dipole correction) then relaxed it for up to 12 steps, towards 0.12 eV/Å. Atoms tagged 0 stayed where the potentials put them, and those tagged 2 moved as one body. The undoped stacks' and crystalline oxides' values were calculated beforehand in the DFT code, with the same PAW files. A threshold shift is the vacuum step of a blank, which is the same stack with a layer of HfO₂, less this stack's.", "check_against_measurements": "This method missed its check: for six elements, differences between mean shifts were 0.32 V off, where 0.25 was allowed and predicting no change gives 0.44. That supports a large change's direction, and not its size. The other quantities are unchecked. No measured shift was compared for Ca. No measured shift was compared for V.", "limits": "There is no silicon channel, gate metal or fixed charge, and the layer was put at the interface by hand. The potentials have no explicit long-range electrostatics. PET-MAD's energies favour large dipoles more than r²SCAN's do, so it probably exaggerates differences between layers. The slab's free faces can set its gap. The melt's height is fixed by an assumed volume for each oxide, which the added thickness mostly repeats.", "note": "This is one small glass. Its step scatters from glass to glass by 0.6 to 1.2 V, depending on the layer, so only the mean of many is a prediction. A state's shares are as the DFT code divides it among the atoms, and another division would give other shares.", "zero_of_the_shifts": "The blank only adds HfO₂ to HfO₂, which should shift nothing, yet its vacuum step lies 0.26 ± 0.05 V from that of the stack with no layer, for an unknown cause. So the zero of these shifts is unsure by about that much, and those from the blank were mostly more negative than the measured ones.", "threshold_shift_of_all_cells_V": {"mean": -0.454, "standard_error": 0.074, "cells": 126, "mean_from_the_stack_with_no_layer": -0.197}, "r2SCAN": {"vacuum_step_hafnia_less_silica_eV": -1.453, "slab_gap_eV": 2.438, "highest_filled_state_shares": {"O": 0.94, "Si": 0.0, "Hf": 0.04, "V": 0.02, "Ca": 0.0}, "lowest_empty_state_shares": {"O": 0.29, "Si": 0.01, "Hf": 0.02, "V": 0.67, "Ca": 0.0}, "threshold_shift_V": -0.191, "largest_force_left_eV_per_angstrom": 0.118, "dopants": {"Ca": {"effective_coordination_number": 4.94, "oxygen_bond_angstrom": 2.336, "share_of_its_oxygens_on_Si": 0.23, "share_of_its_oxygens_on_Hf": 0.73}, "V": {"effective_coordination_number": 3.77, "oxygen_bond_angstrom": 1.72, "share_of_its_oxygens_on_Si": 0.12, "share_of_its_oxygens_on_Hf": 0.69}}, "Si_O_Si_bridges": 44, "oxygens_on_one_Si": 8, "O_O_bonds": 0}, "structure_from_the_learned_potentials": {"cell_angstrom": [10.5, 10.5, 29.0], "elements": "O O O O O O Si Si Si O O O Si O Si Si Si Si O O O O O Si O O O Si O O Si O O O Si O O O Si O O Si O O O O O Si Si O Si O O O O O Si O O Si O Si O Si Si Si O O Si O O O O Hf Hf O Hf Hf O O Hf O O O Hf O O O O O O O Hf O Hf O O O O O Hf Hf O O O Hf Hf Hf O Hf O Hf O O O Hf O Hf O O O O O Hf O O O O O Hf O O Hf O Hf O O O Hf O O Hf Hf O O O O V O V O O O O O Ca Ca Ca O V O O V Ca O O", "tags": "1100110000001101000110000111010110110110110000010000101110000101010101111222211212222121212221212122212221121111211212122121111222121111111122121111111111111111111111", "positions_angstrom": [[7.062, 5.069, 14.941], [2.716, 5.85, 10.438], [2.245, 6.961, 5.893], [9.739, 0.756, 5.106], [1.243, 1.167, 11.059], [6.807, 10.461, 10.383], [4.377, 3.445, 6.674], [8.325, 4.834, 6.455], [2.793, 5.748, 6.821], [3.972, 4.904, 6.042], [1.731, 2.239, 8.744], [9.006, 8.667, 5.434], [4.036, 9.006, 14.188], [4.53, 8.982, 12.61], [6.05, 4.673, 8.682], [7.014, 0.68, 11.838], [5.438, 9.182, 6.51], [8.047, 7.608, 6.231], [8.058, 1.578, 6.877], [3.474, 2.624, 11.019], [4.152, 7.96, 10.264], [2.16, 9.079, 7.643], [0.265, 2.458, 6.683], [9.608, 6.411, 8.465], [4.755, 3.789, 8.234], [7.028, 3.921, 9.753], [8.381, 6.617, 16.789], [0.874, 10.088, 11.199], [3.973, 8.956, 5.835], [0.281, 5.805, 14.68], [6.451, 1.424, 6.755], [7.934, 10.253, 12.844], [0.487, 5.78, 12.027], [10.213, 9.863, 7.313], [9.411, 5.918, 11.591], [1.181, 3.744, 10.785], [1.187, 9.284, 5.236], [5.421, 5.91, 9.512], [4.097, 3.425, 12.313], [9.506, 5.06, 7.567], [9.362, 6.071, 9.994], [1.83, 5.041, 11.496], [5.422, 9.258, 8.153], [1.712, 4.614, 7.293], [3.032, 2.526, 6.56], [6.487, 8.022, 6.104], [5.645, 2.652, 6.042], [3.919, 6.54, 9.613], [9.346, 2.083, 6.017], [3.34, 6.514, 8.134], [2.411, 8.58, 6.108], [6.914, 4.845, 7.301], [7.755, 2.171, 11.642], [8.411, 7.38, 7.84], [0.424, 9.503, 9.747], [2.615, 8.164, 14.33], [1.971, 2.399, 10.353], [0.404, 7.352, 8.237], [8.251, 6.157, 5.518], [1.647, 2.975, 7.315], [6.047, 0.08, 5.951], [3.814, 9.225, 11.188], [5.942, 1.275, 8.288], [7.169, 3.695, 11.357], [10.173, 9.781, 5.692], [5.609, 10.481, 9.244], [8.738, 3.546, 5.533], [4.29, 10.469, 10.216], [0.667, 8.96, 8.257], [5.648, 3.895, 11.973], [2.253, 9.318, 11.528], [1.722, 7.14, 19.633], [9.241, 4.029, 16.365], [1.974, 4.426, 22.361], [8.971, 4.42, 22.368], [0.222, 0.285, 22.07], [0.228, 7.01, 23.463], [7.397, 8.134, 19.689], [5.546, 9.15, 20.134], [7.225, 5.535, 22.083], [8.76, 5.382, 18.245], [7.225, 0.286, 22.077], [5.477, 5.866, 23.894], [0.207, 3.006, 21.879], [3.724, 1.757, 23.463], [1.696, 7.04, 16.944], [1.972, 0.617, 23.88], [6.666, 8.504, 17.768], [5.471, 3.054, 23.847], [4.046, 6.538, 19.021], [1.982, 8.31, 23.826], [3.741, 8.259, 21.874], [0.219, 1.758, 23.462], [9.02, 7.371, 12.235], [3.732, 7.012, 23.462], [0.311, 3.063, 14.311], [8.978, 8.307, 23.84], [2.066, 4.357, 20.248], [1.978, 5.87, 23.886], [1.966, 3.056, 23.829], [5.478, 9.671, 22.358], [1.006, 7.536, 15.202], [8.974, 0.612, 23.887], [3.727, 0.286, 22.068], [5.482, 8.308, 23.837], [5.621, 10.332, 18.029], [5.362, 1.419, 14.638], [5.477, 4.421, 22.37], [7.675, 8.069, 14.314], [3.696, 2.864, 19.751], [1.927, 1.969, 19.367], [6.637, 7.306, 16.036], [5.469, 0.611, 23.885], [7.604, 0.451, 18.502], [2.984, 4.657, 12.61], [7.222, 1.758, 23.47], [1.732, 4.27, 16.337], [8.973, 9.671, 22.36], [10.469, 9.708, 18.11], [8.98, 5.864, 23.892], [3.732, 3.007, 21.881], [5.924, 0.414, 16.254], [3.729, 5.534, 22.078], [0.175, 8.446, 19.767], [4.976, 1.481, 19.089], [9.279, 7.106, 19.327], [3.666, 4.125, 18.122], [8.965, 3.055, 23.845], [7.22, 3.004, 21.884], [1.976, 9.676, 22.354], [8.913, 9.428, 20.307], [0.224, 5.532, 22.077], [3.568, 8.311, 19.743], [1.96, 9.589, 20.208], [0.332, 3.281, 19.772], [8.972, 4.102, 20.176], [9.814, 1.897, 18.656], [10.044, 8.804, 14.614], [5.47, 5.18, 18.462], [5.393, 4.051, 20.21], [0.222, 8.257, 21.877], [7.23, 7.012, 23.469], [2.145, 5.629, 18.331], [7.231, 8.256, 21.879], [5.282, 5.968, 16.623], [8.322, 4.738, 11.942], [7.167, 4.046, 17.804], [0.244, 4.234, 15.468], [3.85, 0.055, 14.63], [7.213, 3.67, 15.769], [9.284, 0.787, 16.253], [5.725, 1.006, 12.709], [6.962, 6.228, 19.316], [5.146, 8.242, 15.063], [0.264, 4.842, 18.463], [9.467, 1.326, 13.831], [7.228, 2.519, 19.659], [3.872, 4.503, 15.433], [4.086, 2.837, 13.816], [8.844, 8.714, 13.344], [7.526, 2.384, 14.662], [10.31, 9.972, 12.367], [9.226, 0.501, 17.854], [2.0, 0.245, 18.092], [3.773, 9.452, 18.105], [5.538, 3.118, 15.977]]}, "structure_after_r2SCAN": {"cell_angstrom": [10.5, 10.5, 29.0], "elements": "O O O O O O Si Si Si O O O Si O Si Si Si Si O O O O O Si O O O Si O O Si O O O Si O O O Si O O Si O O O O O Si Si O Si O O O O O Si O O Si O Si O Si Si Si O O Si O O O O Hf Hf O Hf Hf O O Hf O O O Hf O O O O O O O Hf O Hf O O O O O Hf Hf O O O Hf Hf Hf O Hf O Hf O O O Hf O Hf O O O O O Hf O O O O O Hf O O Hf O Hf O O O Hf O O Hf Hf O O O O V O V O O O O O Ca Ca Ca O V O O V Ca O O", "tags": "1100110000001101000110000111010110110110110000010000101110000101010101111222211212222121212221212122212221121111211212122121111222121111111122121111111111111111111111", "positions_angstrom": [[7.018, 4.996, 14.744], [2.723, 5.858, 10.428], [2.245, 6.961, 5.893], [9.739, 0.756, 5.106], [1.226, 1.17, 11.065], [6.824, 10.42, 10.331], [4.377, 3.445, 6.674], [8.325, 4.834, 6.455], [2.793, 5.748, 6.821], [3.972, 4.904, 6.042], [1.731, 2.239, 8.744], [9.006, 8.667, 5.434], [3.949, 8.964, 14.137], [4.499, 8.955, 12.582], [6.05, 4.673, 8.682], [7.0, 0.668, 11.767], [5.438, 9.182, 6.51], [8.047, 7.608, 6.231], [8.058, 1.578, 6.877], [3.472, 2.631, 10.941], [4.16, 7.971, 10.235], [2.16, 9.079, 7.643], [0.265, 2.458, 6.683], [9.608, 6.411, 8.465], [4.755, 3.789, 8.234], [7.032, 3.919, 9.741], [8.349, 6.523, 16.595], [0.862, 10.088, 11.183], [3.973, 8.956, 5.835], [0.186, 5.788, 14.551], [6.451, 1.424, 6.755], [7.904, 10.246, 12.781], [0.494, 5.788, 11.988], [10.213, 9.863, 7.313], [9.414, 5.898, 11.57], [1.175, 3.744, 10.773], [1.187, 9.284, 5.236], [5.427, 5.911, 9.51], [4.09, 3.401, 12.243], [9.506, 5.06, 7.567], [9.351, 6.035, 9.977], [1.833, 5.042, 11.47], [5.422, 9.258, 8.153], [1.712, 4.614, 7.293], [3.032, 2.526, 6.56], [6.487, 8.022, 6.104], [5.645, 2.652, 6.042], [3.928, 6.544, 9.606], [9.346, 2.083, 6.017], [3.34, 6.514, 8.134], [2.411, 8.58, 6.108], [6.914, 4.845, 7.301], [7.748, 2.151, 11.589], [8.411, 7.38, 7.84], [0.405, 9.518, 9.733], [2.52, 8.136, 14.245], [1.951, 2.394, 10.343], [0.404, 7.352, 8.237], [8.251, 6.157, 5.518], [1.647, 2.975, 7.315], [6.047, 0.08, 5.951], [3.803, 9.229, 11.156], [5.942, 1.275, 8.288], [7.174, 3.684, 11.34], [10.173, 9.781, 5.692], [5.604, 10.479, 9.229], [8.738, 3.546, 5.533], [4.287, 10.48, 10.199], [0.667, 8.96, 8.257], [5.649, 3.871, 11.957], [2.243, 9.319, 11.489], [1.683, 6.997, 19.464], [9.198, 3.933, 16.169], [1.918, 4.278, 22.123], [8.915, 4.272, 22.129], [0.166, 0.136, 21.832], [0.171, 6.861, 23.225], [7.355, 7.99, 19.478], [5.487, 9.023, 19.91], [7.169, 5.387, 21.845], [8.718, 5.262, 18.03], [7.169, 0.138, 21.838], [5.42, 5.718, 23.656], [0.15, 2.858, 21.641], [3.667, 1.608, 23.224], [1.603, 6.944, 16.814], [1.916, 0.468, 23.642], [6.634, 8.386, 17.569], [5.415, 2.906, 23.609], [3.999, 6.418, 18.8], [1.926, 8.161, 23.588], [3.685, 8.11, 21.636], [0.162, 1.61, 23.224], [9.029, 7.371, 12.163], [3.676, 6.864, 23.224], [0.277, 3.062, 14.075], [8.922, 8.159, 23.602], [2.016, 4.217, 20.018], [1.922, 5.722, 23.648], [1.91, 2.908, 23.591], [5.421, 9.523, 22.12], [0.909, 7.508, 15.113], [8.918, 0.463, 23.649], [3.67, 0.138, 21.83], [5.426, 8.16, 23.599], [5.57, 10.188, 17.817], [5.307, 1.356, 14.509], [5.421, 4.272, 22.132], [7.552, 8.009, 14.138], [3.65, 2.734, 19.513], [1.884, 1.849, 19.109], [6.584, 7.196, 15.844], [5.412, 0.463, 23.647], [7.559, 0.326, 18.29], [2.995, 4.65, 12.576], [7.165, 1.61, 23.231], [1.675, 4.2, 16.135], [8.917, 9.522, 22.122], [10.416, 9.543, 17.846], [8.924, 5.716, 23.653], [3.675, 2.859, 21.643], [5.927, 0.328, 16.072], [3.673, 5.385, 21.84], [0.128, 8.304, 19.531], [4.927, 1.356, 18.858], [9.232, 6.961, 19.125], [3.621, 4.003, 17.893], [8.908, 2.906, 23.607], [7.163, 2.856, 21.646], [1.919, 9.527, 22.116], [8.875, 9.301, 20.061], [0.167, 5.384, 21.839], [3.513, 8.19, 19.513], [1.896, 9.462, 19.96], [0.277, 3.135, 19.54], [8.914, 3.944, 19.939], [9.792, 1.729, 18.431], [9.92, 8.776, 14.582], [5.416, 5.068, 18.25], [5.343, 3.915, 19.978], [0.165, 8.109, 21.639], [7.173, 6.863, 23.231], [2.093, 5.498, 18.158], [7.175, 8.108, 21.641], [5.237, 5.848, 16.414], [8.329, 4.719, 11.934], [7.117, 3.925, 17.58], [0.187, 4.19, 15.27], [3.754, 0.018, 14.569], [7.145, 3.603, 15.588], [9.226, 0.677, 16.04], [5.675, 0.976, 12.584], [6.916, 6.093, 19.1], [5.045, 8.199, 15.022], [0.214, 4.704, 18.258], [9.465, 1.29, 13.693], [7.168, 2.388, 19.433], [3.789, 4.457, 15.238], [3.995, 2.742, 13.703], [8.781, 8.696, 13.273], [7.47, 2.314, 14.497], [10.292, 9.948, 12.343], [9.172, 0.349, 17.632], [1.94, 0.121, 17.84], [3.716, 9.333, 17.878], [5.47, 3.054, 15.794]]}, "run_times": ["melt and quench of 2 cells with the learned potential PET-MAD, 64 runs (166 atoms): 2,355 to 5,177 s each on 4 vCPUs (AMD EPYC, Intel Xeon).", "r²SCAN relaxation, 128 runs (166 atoms): 123 to 894 s each on 16 vCPUs (AMD EPYC, Intel Xeon).", "HSE06 single point, 4 runs (166 atoms): 862 to 1,132 s each on 16 vCPUs (Intel Xeon)."]}